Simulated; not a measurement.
{"material": "amorphous Ge₂₃Sb₁₈Se₄₁Te₁₈", "nominal_atomic_percent": {"Ge": 23.0, "Sb": 18.0, "Se": 41.0, "Te": 18.0}, "how_its_cells_were_made": "A learned potential (a NEP) cooled 6 melts of about 100 atoms (starting temperature 1200 K) at 0.7 K/ps, under 0.3 GPa, and another, PET-MAD, annealed them. VASP, in r²SCAN+rVV10 without spin, then relaxed each glass's atoms and volume at 0 K. The melts were cooled under a load, which was chosen to bring six trial glasses near their measured densities. So fast a quench leaves more disorder than a real glass has, and the composition may really crystallise or unmix.", "cell": "Number 4 of 6. One cell's values scatter about the glass's.", "atoms_in_the_cell": {"Ge": 23, "Sb": 18, "Se": 41, "Te": 18}, "structure": {"method": "A learned potential's quench, last relaxed in r²SCAN+rVV10 by our DFT code.", "cubic_cell_side_angstrom": 14.539, "positions_angstrom": {"Ge": [[7.2, 6.57, 5.72], [6.67, 10.88, 8.13], [6.46, 13.44, 5.8], [13.84, 0.99, 3.61], [5.11, 3.56, 1.83], [3.38, 2.65, 9.79], [8.89, 4.28, 7.76], [1.44, 5.02, 12.21], [10.82, 12.12, 2.98], [13.45, 3.38, 4.57], [8.19, 4.0, 10.67], [14.01, 12.4, 10.33], [9.54, 8.59, 7.44], [0.65, 5.78, 8.35], [1.11, 12.53, 2.69], [4.66, 6.57, 4.03], [10.98, 1.48, 1.39], [11.43, 5.07, 3.25], [8.62, 10.5, 12.36], [9.46, 11.63, 5.93], [12.54, 14.15, 6.89], [4.11, 14.21, 8.4], [10.73, 1.59, 9.2]], "Sb": [[7.16, 12.28, 1.11], [3.98, 11.08, 12.89], [1.46, 1.68, 6.87], [7.0, 2.38, 4.36], [3.57, 11.11, 5.14], [6.64, 7.86, 11.04], [11.47, 9.13, 2.0], [2.79, 9.41, 1.59], [2.04, 2.24, 0.67], [8.19, 2.02, 13.56], [0.31, 8.34, 12.43], [12.16, 8.16, 8.16], [11.73, 5.88, 14.2], [3.36, 8.16, 7.7], [1.75, 0.3, 11.93], [4.78, 7.14, 13.23], [11.77, 11.89, 12.96], [12.47, 9.7, 5.63]], "Se": [[3.74, 10.71, 7.86], [9.4, 10.77, 8.36], [9.63, 12.49, 11.62], [9.88, 9.23, 5.07], [5.99, 13.18, 13.66], [13.23, 4.91, 1.55], [7.82, 14.42, 4.14], [8.6, 10.24, 0.18], [7.18, 7.95, 7.66], [10.2, 4.9, 9.67], [5.32, 5.11, 5.81], [6.73, 4.51, 8.85], [1.55, 0.24, 3.74], [6.94, 11.13, 5.47], [12.38, 13.69, 4.5], [3.89, 5.62, 2.04], [10.69, 2.59, 13.84], [6.75, 7.7, 3.68], [1.05, 2.43, 9.4], [0.85, 8.35, 8.28], [3.64, 11.77, 2.28], [7.49, 3.56, 2.07], [1.5, 6.55, 14.03], [10.44, 2.59, 3.35], [12.82, 10.42, 11.01], [12.56, 8.43, 14.14], [4.32, 0.93, 11.13], [0.59, 2.99, 13.12], [9.3, 5.48, 5.74], [1.02, 11.25, 4.89], [4.54, 2.0, 3.51], [8.32, 1.61, 10.92], [2.25, 14.31, 14.43], [4.36, 2.99, 14.21], [6.44, 10.46, 11.29], [12.81, 11.4, 1.81], [10.74, 13.75, 8.33], [4.13, 13.8, 5.6], [4.27, 2.13, 7.63], [9.29, 2.05, 7.25], [5.1, 9.23, 0.32]], "Te": [[13.02, 14.29, 11.9], [2.69, 8.02, 4.88], [7.73, 4.81, 13.05], [9.53, 8.23, 11.51], [13.05, 2.2, 7.06], [3.32, 8.62, 11.29], [3.66, 5.09, 10.7], [13.26, 7.76, 3.78], [12.74, 5.69, 7.11], [14.54, 12.75, 7.78], [6.86, 13.76, 8.38], [1.46, 4.0, 5.32], [13.4, 0.65, 1.06], [9.8, 13.69, 0.86], [13.93, 5.78, 10.84], [2.18, 12.26, 10.76], [9.66, 6.4, 1.43], [1.24, 10.69, 14.13]]}}, "density": {"method": "The volume that VASP's r²SCAN+rVV10 gave after the learned potential's quench.", "known_error": "It was about 4% under the measured density in 32 chalcogenide glasses and films.", "g_per_cm3": 5.08}, "thermal_conductivity": {"method": "Calculated by the harmonic theory of Allen and Feldman, in r²SCAN+rVV10 without spin, by our plane-wave PAW DFT code. That relaxed the cell's atoms again at its volume, to 0.003 eV/Å, and found its force constants by perturbation theory, at 300 eV and Γ. They were interpolated to 4×4×4 wavevectors. The long-ranged forces of the Born charges are left out in this cell, where the filled and empty levels at that k-point, which may be a defect's, lie within 0.5 eV, and the levels there are smeared by 0.05 eV. A mode's diffusivity sums its couplings to the others by the heat flux, and we gave that sum's delta function a Gaussian's standard deviation of 0.34 meV, which is four spacings of the lower half of the modes. The modes have Bose–Einstein statistics, and the structure is frozen at every temperature. Anharmonicity, the long free paths of sound waves, any electrons' heat and a film's interfaces are left out.", "known_error": "It usually reads low, and it failed its check on changes. For about 35 chalcogenide glasses and films at room temperature, it gave a median of about 0.75 of the measured value, and 0.6 to 1.15 for eight in ten. Most bulk selenides read about 0.7, as did Ge₂Sb₂Te₅, the best-measured film, while one laboratory's films and two Te-rich glasses mostly read high. It followed the changes among bulk Ge–Ga–Se glasses, but among like tellurides it did worse than assuming none. Other temperatures are unchecked, and many such glasses soften or crystallise below 600 K.", "cautions": ["Some of these results are doubtful; see the notes after them."], "at_300_k_w_per_m_k": 0.151, "along_x_y_and_z_at_300_k_w_per_m_k": [0.14, 0.162, 0.151], "by_temperature_w_per_m_k": {"100 K": 0.14, "150 K": 0.147, "200 K": 0.149, "250 K": 0.15, "300 K": 0.151, "400 K": 0.152, "500 K": 0.152, "600 K": 0.152}, "notes_on_the_results": {"cautions": ["In this cell, some interpolated modes away from Γ are imaginary, and are left out.", "It had an imaginary mode of 4.5 cm⁻¹ at Γ, and was pushed along that and relaxed again."]}}, "run_times": ["r²SCAN+rVV10 relaxation, perturbation theory and Allen–Feldman sums in our DFT code (100 atoms): 1,971 s on 16 vCPUs (AMD EPYC)."]}